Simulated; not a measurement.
{"formula": "Sc4PtAg2In", "space_group": "R-3m", "property": "surface energy and work function", "of": {"face": "(1 0 -1 1)", "terminations": ["In, with Sc at 0.54 Å beneath it as cut", "Sc, with Ag at 0.52 Å, Sc at 1.04 Å and Pt at 1.52 Å beneath it as cut"]}, "method": {"name": "r²SCAN on a slab", "program": "dft", "known_error": "In our r²SCAN tests, work functions were 0.2 eV too low on average and up to 0.7 (37 faces of 16 crystals), and five elements' mean surface energies within 21% of measurement; compounds' are untested."}, "notes": ["The surface stress is rough: in our test on one face of a metal, it went from 0.8 to 1.9 N/m with the mesh and the thickness.", "The cut breaks 15.5 Sc–Ag (2.85 to 3.10 Å), 13.0 Sc–Sc (3.24 to 3.69 Å), 10.4 Sc–In (3.04 to 3.11 Å), 7.8 Ag–In (3.30 Å) and 5.2 Sc–Pt (2.91 Å) bonds per nm², for the two new faces together.", "The slab's two sides differ, so its energy and stress are their means, and any pair of numbers is in the order of the terminations.", "The slab is bare and stoichiometric. A learned potential (PET-OMat) chose its cut and starting positions, from which r²SCAN relaxed it, with its middle held. A reconstruction may have been missed, and no other thickness was tried.", "The values leave out spin–orbit coupling."], "values": {"mean_surface_energy_J_per_m2": 1.43, "work_function_eV": [4.01, 3.42], "mean_tensile_surface_stress_averaged_over_directions_N_per_m": 1.2, "outer_atoms_move_out_from_slab_middle_A": [{"In": -0.03}, {"Sc": -0.29}]}, "structure": {"cell": {"a": 4.838, "c": 23.56}, "sites": [["Sc", "6c", 0, 0, 0.1155], ["Sc", "6c", 0, 0, 0.3681], ["Pt", "3a", 0, 0, 0], ["Ag", "6c", 0, 0, 0.2416], ["In", "3b", 0, 0, 0.5]], "relaxed_in": "r²SCAN", "starting_structure": "a calculated one from the Alexandria database", "slab": {"atoms": 24, "thickness_A": 12.4, "surface_cell": {"a": 4.84, "b": 8.34, "gamma": 106.9}}}, "ground_state": {"method": "r²SCAN", "program": "dft", "energy_above_hull_meV_per_atom": 8, "magnetic_order": "none"}, "notes_on_the_results": {"notes": ["Another cut of this face gives 1.38 J/m²."]}, "run_times": {"this_property": ["The learned potential PET-OMat, first guess at the structure, which DFT may not use (8 atoms): 7 s on 4 vCPUs (AMD EPYC).", "The learned potential PET-OMat, screening and relaxations of candidate slabs, 4 runs (at most 112 atoms): from 34 s (1 face) to 3.5 min (14 faces) on 16 vCPUs, summing to 5.4 min.", "r²SCAN relaxation in a fixed cell, 5 runs (cell with vacuum): from 9 s (16 atoms, 64 k-points, 5 steps) to 2.4 min (48 atoms, 24 k-points, 7 steps) on 16 vCPUs, summing to 5.8 min.", "r²SCAN single point, 10 runs: from 22 s (8 atoms, 1,296 k-points) to 2.5 min (16 atoms, 756 k-points) on 16 vCPUs, summing to 11 min.", "Together these used 5.9 vCPU-hours.", "These runs were for 5 cuts of its faces together."]}}